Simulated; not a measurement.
{"reaction": "ZnMe(NHtBu) → ZnMe(NH2) + Me2C=CH2", "what": "Loss of an alkene from NHtBu in (tert-butylamido)(methyl)zinc, in the gas", "ligands": {"Me": "methyl", "NHtBu": "tert-butylamido", "NH2": "amido"}, "about": "Each species is calculated as one uncharged molecule in vacuum, in its lowest form found, whatever its form in a real solid, liquid or vapour. Molecules are chosen to fill series, and some have never been made.", "series": ["Loss of an alkene from X in ZnMeX, in the gas", "Loss of an alkene from NHtBu in Zn(NHtBu)Z, in the gas"], "method": {"program": "The DFT code, in Gaussian basis sets, with all electrons and scalar relativity (X2C).", "structures": "Shapes, conformers and spins were searched with the learned potential OrbMol-v2. The lowest few of each spin were then relaxed in PBE0-D3(BJ), which also gave the harmonic vibrations. That used x2c-TZVPPall on C and H, and the energies' basis on other atoms.", "energies": "Single points on those structures, each with a search for lower electronic states, in x2c-TZVPPall (quadruple zeta from K on) with added diffuse functions, and with no counterpoise correction. Open shells are unrestricted, and so is a singlet where that lowers it. Each species has the spin that is lowest in ωB97M-V, which is the main method. ωB97M(2) is a double hybrid.", "CCSD(T)": "On restricted Hartree–Fock orbitals, in x2c-TZVPPall, plus MP2's change on going to x2c-QZVPPall with added diffuse functions. Hf to Hg instead have cc-pwCVTZ-PP and cc-pwCVQZ-PP, with core potentials. The valence is correlated, with any shells just under it, and the rest is frozen. It isn't extrapolated to a complete basis.", "thermal_terms": "An ideal gas at 1 bar, of rigid rotors with PBE0-D3(BJ)'s unscaled harmonic vibrations. The entropy of modes under about 100 cm⁻¹ is damped by Grimme's formula. Only one conformer counts, so entropies and free energies of floppy molecules are rough. All the methods share these terms, and the spin–orbit shift.", "charges_and_bond_orders": "Intrinsic charges and spin populations come from the DFT code's own form of intrinsic atomic orbitals, and bond orders are Wiberg–Mayer indices in similar orbitals.", "spin_orbit_coupling": "Only degenerate radicals' first-order lowering is counted, from their PBE0 orbitals, or for a free atom from the DFT code's built-in PBE atom."}, "check_against_measurements": "This kind of step is unchecked, as the check had no such case. On 16 measured enthalpies of reductive elimination (of H2, CH4, SiH4 or a halogen, mostly from groups 13 and 14), ωB97M-V is off by a mean of 11 kJ/mol (3.7%), and passes the marks that were set beforehand.", "check_of_the_search": "Of 139 random reactions that were searched again, with 2.5 times the effort and other random starts, 0 of 263 species and 2 of 32 saddles came out over 4 kJ/mol lower. The largest fall in a barrier was 41 kJ/mol (13%). The reaction enthalpies moved by a mean of 0.1 kJ/mol (0.04%). That leaves out 1 whose repeat hadn't ended.", "products_less_reactants": {"enthalpy_at_298_K_kJ_per_mol": {"ωB97M-V": 60.4, "PBE0-D3(BJ)": 66.6, "r²SCAN-D4": 61.7, "ωB97M(2)": 66.1, "CCSD(T)": 66.1}, "agreement": "The 5 values agree on its sign. They span 6 kJ/mol, or 10% of ωB97M-V's.", "its_parts_kJ_per_mol": {"ωB97M-V electronic energy": 70.2, "spin–orbit shift": 0.0, "PBE0-D3(BJ) zero-point energy": -12.8, "heating to 298 K": 3.0}, "PBE0-D3(BJ)_entropy_at_298_K_J_per_mol_K": 175, "ωB97M-V_Gibbs_energy_at_1_bar_kJ_per_mol": {"298 K": 8, "500 K": -29, "700 K": -65}, "D3(BJ)_dispersion's_part_of_PBE0's_value_kJ_per_mol": 13.6}, "barrier": {"path": "One step, in the reactant's spin, in which a hydrogen moves from the alkyl group's second carbon to the ligand's donor atom, whose bond to that group breaks. No other mechanism was searched, and one may be faster.", "search": "It's the lowest found in 24 tries with the learned potential OrbMol-v2, refined in PBE0-D3(BJ). Only the potential's own saddle, which lies close by, was followed downhill to both sides.", "check_against_measurements": "This kind of step is unchecked, as the check had no such case. A check on 9 measured activation energies (of β-hydride elimination from alkyls of B, Al and Ga, and of the decay of SiH4, Si2H6 and GeH4) missed its marks, as only 5 gave a saddle in PBE0. With ωB97M-V added for such saddles, 9 of the same cases give one, and ωB97M-V is off by a mean of 10 kJ/mol (6.3%), and most on Si2H6, whose saddle lies under its products. Its changes between like molecules are 83% off, and too few are clear for a verdict.", "from_the_separate_reactants_to_the_saddle_without_tunnelling": {"enthalpy_at_298_K_kJ_per_mol": {"ωB97M-V": 268.9, "PBE0-D3(BJ)": 257.6, "r²SCAN-D4": 254.3, "ωB97M(2)": 272.9, "CCSD(T)": 269.6}, "agreement": "The 5 values agree on its sign. They span 19 kJ/mol, or 7% of ωB97M-V's.", "its_parts_kJ_per_mol": {"ωB97M-V electronic energy": 285.4, "spin–orbit shift": 0.0, "PBE0-D3(BJ) zero-point energy": -15.8, "heating to 298 K": -0.7}, "PBE0-D3(BJ)_entropy_at_298_K_J_per_mol_K": -3, "ωB97M-V_Gibbs_energy_at_1_bar_kJ_per_mol": {"298 K": 270, "500 K": 270, "700 K": 271}, "D3(BJ)_dispersion's_part_of_PBE0's_value_kJ_per_mol": -1.6}, "saddle_in_PBE0-D3(BJ)": {"imaginary_wavenumber_cm⁻¹": 1063, "breaking": [{"bond": "C–H", "length_Å": 1.707, "order": 0.29}, {"bond": "N–C", "length_Å": 1.58, "order": 0.83}], "forming": [{"bond": "N–H", "length_Å": 1.137, "order": 0.58}], "moving_hydrogen's_intrinsic_charge_e": 0.28, "centre's_intrinsic_charge_e": 1.21, "atoms_Å": "Zn 0.000 0.000 0.000; C -1.583 0.888 -0.600; H -2.116 1.346 0.234; H -2.256 0.182 -1.090; H -1.329 1.671 -1.317; C 3.508 -1.749 -0.592; C 2.966 -0.429 -0.145; C 2.645 0.495 -1.305; C 3.719 0.296 0.957; N 1.582 -0.921 0.436; H 4.253 -2.172 0.082; H 3.851 -1.775 -1.626; H 1.888 -1.890 -0.075; H 3.569 0.833 -1.775; H 2.070 -0.037 -2.068; H 2.090 1.389 -0.993; H 3.174 1.158 1.356; H 4.672 0.652 0.566; H 3.939 -0.387 1.781; H 1.703 -1.112 1.429"}}, "rates": {"method": "Transition-state theory for this one path, with no tunnelling or recrossing. It's capped where the step or its reverse would outrun the collisions of hard spheres 5 Å across. It's the forward rate alone, in the high-pressure limit, so a small molecule at a reactor's pressure can be far slower, and a surface far faster. The rates aren't checked against measurements, and an error of 10 kJ/mol changes one 8-fold at 300 °C. The methods share their entropies, whose error can be tenfold too, and isn't in the spread.", "200 °C": {"log10_of_the_rate_per_s": {"ωB97M-V": -16.8, "PBE0-D3(BJ)": -15.6, "r²SCAN-D4": -15.2, "ωB97M(2)": -17.3, "CCSD(T)": -16.9}, "spread_across_methods_in_powers_of_ten": 2.1, "in_ωB97M-V": {"set_by": "the saddle", "ΔH_kJ_per_mol": 269, "log10_of_the_prefactor_of_exp(−ΔH/RT)_per_s": 12.8}}, "300 °C": {"log10_of_the_rate_per_s": {"ωB97M-V": -11.6, "PBE0-D3(BJ)": -10.6, "r²SCAN-D4": -10.2, "ωB97M(2)": -11.9, "CCSD(T)": -11.6}, "spread_across_methods_in_powers_of_ten": 1.7, "in_ωB97M-V": {"set_by": "the saddle", "ΔH_kJ_per_mol": 269, "log10_of_the_prefactor_of_exp(−ΔH/RT)_per_s": 12.9}}, "400 °C": {"log10_of_the_rate_per_s": {"ωB97M-V": -7.9, "PBE0-D3(BJ)": -7.0, "r²SCAN-D4": -6.7, "ωB97M(2)": -8.2, "CCSD(T)": -7.9}, "spread_across_methods_in_powers_of_ten": 1.4, "in_ωB97M-V": {"set_by": "the saddle", "ΔH_kJ_per_mol": 269, "log10_of_the_prefactor_of_exp(−ΔH/RT)_per_s": 13.0}}}, "species": [{"species": "ZnMe(NHtBu)", "name": "(tert-butylamido)(methyl)zinc", "formula": "C5H13NZn", "spin": "singlet", "starts_relaxed": {"by the learned potential": 32, "by DFT, until clearly higher": 1}, "in_PBE0-D3(BJ)": {"bonds_to_the_centre": [{"ligand": "Me", "count": 1, "distances_Å": {"Zn–C": 1.911}, "bond_order": 0.63, "relaxed_force_constant_N_per_m": 242, "ligand's_intrinsic_charge_e": -0.55}, {"ligand": "NHtBu", "count": 1, "distances_Å": {"Zn–N": 1.804}, "bond_order": 0.5, "relaxed_force_constant_N_per_m": 344, "ligand's_intrinsic_charge_e": -0.71}], "angles_degrees": {"C–Zn–N": [179]}, "centre's_charge_e": {"intrinsic": 1.25, "Bader": 0.93}, "dipole_moment_D": 0.1, "highest_filled_level_eV": -5.96, "orbital_gap_eV": 5.57, "zero_point_energy_kJ_per_mol": 453.4, "entropy_at_298_K_J_per_mol_K": 427, "strongest_harmonic_infrared_bands_[cm⁻¹,km/mol]": [[711, 56], [1264, 122], [3028, 67], [3112, 45], [3124, 121]], "atoms_Å": "Zn 0.000 0.000 0.000; C -1.638 0.767 -0.617; H -2.229 1.149 0.217; H -2.244 0.035 -1.156; H -1.438 1.601 -1.294; C 3.477 -1.861 -0.365; C 2.874 -0.525 0.074; C 2.784 0.403 -1.129; C 3.778 0.110 1.133; N 1.538 -0.725 0.603; H 4.489 -1.737 -0.760; H 2.854 -2.321 -1.134; H 3.529 -2.550 0.482; H 3.768 0.585 -1.566; H 2.150 -0.034 -1.907; H 2.366 1.372 -0.838; H 3.371 1.074 1.446; H 4.794 0.263 0.759; H 3.837 -0.532 2.015; H 1.537 -1.337 1.405"}}, {"species": "ZnMe(NH2)", "name": "amido(methyl)zinc", "formula": "CH5NZn", "spin": "singlet", "starts_relaxed": {"by the learned potential": 24, "by DFT, until clearly higher": 3}, "in_PBE0-D3(BJ)": {"bonds_to_the_centre": [{"ligand": "Me", "count": 1, "distances_Å": {"Zn–C": 1.911}, "bond_order": 0.63, "relaxed_force_constant_N_per_m": 242, "ligand's_intrinsic_charge_e": -0.55}, {"ligand": "NH2", "count": 1, "distances_Å": {"Zn–N": 1.81}, "bond_order": 0.51, "relaxed_force_constant_N_per_m": 293, "ligand's_intrinsic_charge_e": -0.7}], "angles_degrees": {"C–Zn–N": [176]}, "centre's_charge_e": {"intrinsic": 1.25, "Bader": 0.93}, "dipole_moment_D": 0.81, "highest_filled_level_eV": -6.68, "orbital_gap_eV": 6.19, "zero_point_energy_kJ_per_mol": 157.3, "entropy_at_298_K_J_per_mol_K": 312, "strongest_harmonic_infrared_bands_[cm⁻¹,km/mol]": [[358, 133], [697, 71], [710, 29], [748, 48], [3132, 19]], "atoms_Å": "Zn 0.000 0.000 0.000; C -1.491 -1.169 0.247; H -1.197 -2.053 0.816; H -1.893 -1.505 -0.711; H -2.294 -0.671 0.795; N 1.392 1.151 -0.122; H 2.333 0.786 -0.125; H 1.346 1.907 -0.789"}}, {"species": "Me2C=CH2", "name": "isobutene", "formula": "C4H8", "smiles": "C=C(C)C", "spin": "singlet"}], "run_times": ["search over shapes, conformers and spins, with the learned potential OrbMol-v2, 3 runs (8 to 20 atoms): 18 to 110 s each on 4 vCPUs (AMD EPYC, Intel Xeon).", "PBE0-D3(BJ) relaxations and vibrations, in the DFT code (20 atoms): 160 s on 8 vCPUs (AMD EPYC).", "single points in four functionals, with PBE0's charges and bond orders, in the DFT code, 2 runs (20 atoms): 134 to 137 s each on 8 vCPUs (AMD EPYC).", "PBE0-D3(BJ) relaxations and vibrations, in the DFT code, 2 runs (8 to 12 atoms): 16 to 79 s each on 4 vCPUs (AMD EPYC).", "single points in four functionals, with PBE0's charges and bond orders, in the DFT code, 2 runs (8 to 12 atoms): 48 to 53 s each on 4 vCPUs (AMD EPYC).", "CCSD(T) in a triple-zeta basis, and MP2 in a quadruple-zeta one, in the DFT code, 2 runs (20 atoms): 597 to 605 s each on 16 vCPUs (AMD EPYC).", "CCSD(T) in a triple-zeta basis, and MP2 in a quadruple-zeta one, in the DFT code, 2 runs (8 to 12 atoms): 16 to 17 s each on 8 vCPUs (AMD EPYC).", "search for the saddle point, with the learned potential OrbMol-v2 (20 atoms): 415 s on 4 vCPUs (AMD EPYC).", "PBE0-D3(BJ) saddle search and vibrations, in the DFT code (20 atoms): 169 s on 8 vCPUs (AMD EPYC)."]}